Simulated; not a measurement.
{"formula": "Li4GeS4", "space_group": "Pnma", "property": "lattice thermal conductivity", "of": {"temperature_K": 600}, "method": {"name": "the phonons' Boltzmann equation with three-phonon, four-phonon and isotope scattering, and wave-like tunnelling between branches, on forces from r²SCAN", "program": "The DFT code, phono3py 4.13 and FourPhonon 1.3, with our own scripts for the force constants", "known_error": "In our tests near 300 K, some in PBEsol, crystals that were too anharmonic for this method or had imaginary modes came out at 0.3 to 4 times the measured value."}, "notes": ["An element's sites are numbered in the order in which the structure lists them.", "Wavevectors q are in the reciprocal axes of the conventional cell.", "The remaining notes are on the crystal's structure and ground state.", "The gap in r²SCAN is typically 20 to 30% too narrow, by our tests."], "caution": "Some of these results are doubtful; see the notes after them.", "values": {"conductivity_W_per_m_K": null}, "structure": {"cell": {"a": 14.056, "b": 7.744, "c": 6.172}, "sites": [["Li", "4a", 0, 0, 0], ["Li", "4c", 0.0874, 0.25, 0.3724], ["Li", "8d", 0.1778, 0.5012, 0.8135], ["Ge", "4c", 0.4112, 0.25, 0.851], ["S", "4c", 0.0621, 0.25, 0.7684], ["S", "4c", 0.414, 0.25, 0.2091], ["S", "8d", 0.1563, 0.5141, 0.2186]], "relaxed_in": "r²SCAN", "starting_structure": "a measured one from the Crystallography Open Database"}, "ground_state": {"method": "r²SCAN", "program": "dft", "energy_above_hull_meV_per_atom": 0, "magnetic_order": "none"}, "notes_on_the_results": {"notes": ["The conductivity isn't settled, since at 600 K the calculated widths of its phonons are on average 46.4% of their frequencies, counting none as over 100%, and we trust this perturbation theory only up to 8%. Without four-phonon scattering, whose calculated rates are unsure once they are so high, the mean width would be 20.7%. The fitted force constants give no imaginary phonon.", "The solution itself came to 0.47 W/(m K), as a mean over directions. That and the figures below may be far off, and count as no values. In our tests, crystals that were too anharmonic mostly came out at 0.4 to 0.9 times their measured conductivities, but CuI at 4 times. The force constants were fitted to the forces in 40 randomly displaced supercells, with Born charges found by perturbation theory with r²SCAN.", "By direction, the solution came to 0.45 W/(m K) along a, 0.48 along b and 0.47 along c.", "The heat capacity is 2.14 MJ/(m³ K). In displacements as large as classical thermal motion's, the cubic forces are 30% of the harmonic ones. The strongest bonds set that figure, which says little of a loosely held atom. Over all the modes, most of which carry little heat, the phonons' widths are on average 46.4% of their frequencies, and would be 20.7% without four-phonon scattering. Four-phonon collisions make 49% of the scattering of those that carry the heat.", "Half of the heat is carried by phonons below 45 cm⁻¹, and nine tenths below 281, in a spectrum that reaches 485. Half is carried by free paths of over 0.37 nm, in modes that hold 0.51% of the heat capacity. Half is carried by phonons that are faster than 2.3 km/s, and half by those that live longer than 0.23 ps. These medians follow whichever modes still carry the heat, so more scattering can raise them.", "By frequency, in steps of 50 cm⁻¹ from zero, the shares of the heat are 51, 5, 6, 13, 14, 1, 1 and 4%, with 5% above 400. By branch, counted from the lowest at each wavevector, the first 6 carry 19, 19, 10, 5, 1 and 0%, and the other 102 together 46%.", "These are the 8 modes with the largest shares of the heat on this mesh of 147 wavevectors, each with its number of equivalent wavevectors, its frequency, speed and lifetime, and their joint share: branch 1 at q = (0, 1/7, 0), ×2, 16 cm⁻¹, 2.6 km/s, 5.5 ps, 7.9%; branch 3 at q = (0, 1/7, 0), ×2, 32 cm⁻¹, 5.0 km/s, 1.5 ps, 7.7%; branch 2 at q = (0, 0, 1/7), ×2, 22 cm⁻¹, 2.7 km/s, 3.1 ps, 6.7%; branch 2 at q = (0, 1/7, 1/7), ×4, 28 cm⁻¹, 2.8 km/s, 1.1 ps, 3.9%; branch 4 at q = (1/3, 0, 0), ×2, 41 cm⁻¹, 3.5 km/s, 0.81 ps, 3.2%; branch 1 at q = (1/3, 0, 0), ×2, 18 cm⁻¹, 2.1 km/s, 2.1 ps, 2.9%; branch 2 at q = (1/3, 0, 0), ×2, 22 cm⁻¹, 2.8 km/s, 1.2 ps, 2.8%; branch 2 at q = (0, 1/7, 0), ×2, 19 cm⁻¹, 3.0 km/s, 1.4 ps, 2.6%. The modes nearest Γ also stand for the longer waves that the mesh misses, so their shares, and those of the lowest frequencies, depend on the mesh. The four-phonon rates are sampled at random, so the lifetime and share of a mode that is scattered mostly that way can be far off.", "It would be 28% higher without four-phonon scattering, the same with one isotope of each element, and the same by relaxation times. Tunnelling between modes gives 88% of it, or 0.41 W/(m K), which is left out of the shares of the heat above. In grains of 100 nm, whose walls scatter every phonon, it is 0.46 W/(m K), or 98% as much. That includes 0.41 W/(m K) of tunnelling, which was calculated again with the walls' scattering added to the modes' widths. Of the heat in those grains, tunnelling aside, half is carried below 51 cm⁻¹ and nine tenths below 307, and the lowest three branches carry 46%. With tunnelling, the conductivity within such a grain is 0.44 W/(m K) along a, 0.48 along b and 0.47 along c. Tunnelling isn't calculated again for the mean values without four-phonon scattering and with one isotope of each element, but is held at 0.41 W/(m K).", "By the fitted force constants, the lowest optical mode at Γ is 36 cm⁻¹, moving the atoms mostly along b, with 52% of its kinetic energy on S (31% on S3 and 13% on S1), 31% on Ge and 17% on Li (10% on Li1); and the lowest mode of the waves that double the cell, at q = (1/2, 0, 1/2), is 15 cm⁻¹, with 60% of its kinetic energy on Li (54% on Li1), 26% on S (22% on S3) and 13% on Ge. Under 40 cm⁻¹ the fit can be off by tens of cm⁻¹, and can hide a weak instability. A mode can be low because its atoms are heavy, so these shares needn't show which atom is held most loosely.", "At 600 K its phonons are strongly damped. Heat then also shifts their frequencies, which is left out, and can change the value by a third or more.", "In its harmonic spectrum, by frozen waves, a mode at Γ or on the zone's boundary is too soft, beside the calculation's noise, to be sure of its frequency or that it's real."]}, "run_times": {"this_property": ["Drawing of randomly displaced supercells: 3 s on 4 vCPUs (AMD EPYC).", "r²SCAN single point, 44 runs: from 11 s (180 atoms, 2 k-points) to 57 s (180 atoms, 2×2×2 k-mesh) on 16 vCPUs, summing to 16 min.", "r²SCAN DFPT permittivity and Born charges with their ground state (36 atoms, 18 k-points, further k-points of its own for the field's response): 47 s on 16 vCPUs (AMD EPYC).", "phono3py and FourPhonon, phonon Boltzmann transport with three-phonon scattering and randomly sampled four-phonon processes, after a fit of force constants to given forces (36 atoms, 147 three-phonon q-points): 12 min on 16 vCPUs (AMD EPYC).", "Together these used 7.6 vCPU-hours."]}}